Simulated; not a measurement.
{"material": "GaN with La on 33.3% of the cation sites, as a (0001) film at +3% biaxial strain", "series": ["GaN with 16 X on cation sites, in a cell of 48 formula units, as a film at +3% strain: the element X changes", "GaN with n La on cation sites, in a cell of 48 formula units, as a film at +3% strain: the number n changes", "GaN with 16 La on cation sites, in a cell of 48 formula units, as a film: the strain changes"], "method": "Plane-wave PAW DFT in our DFT code, with static nuclei, in a neutral periodic cell of 48 formula units, Ga32La16N48. Structures were searched with the learned potential PET-MAD, which also proposed the steps, and relaxed on r²SCAN+rVV10's forces at the k-point (¼, ¼, ¼). Values in r²SCAN, PBEsol and LDA are each relaxed again in that functional, on its own lattice, and HSE06's are single points on the r²SCAN+rVV10 structures. Energies, gaps and charges are taken on four k-points that include Γ, after a search for lower electronic states, which also tries spin in the main method, and in the others if the gap is narrow. A gap is between the last filled and the first empty level there, a defect's included. The smooth cutoff is centred at 570 eV, or 510 eV in HSE06. The film is a bulk cell with no surfaces, whose plane is held at this strain from the same composition's stress-free wurtzite phase (positive is tensile). Its height is free. The cations are in one fixed quasi-random arrangement. Coordinations are Hoppe's effective ones, with their weighted bond lengths. The layered structure is the wurtzite's own cell, relaxed with each column's mean buckling held at zero, so it needn't be a minimum. Two cells' levels are lined up by the mean electrostatic potential at their N atoms. There is no vibrational, surface or interface energy.", "known_errors": ["The checks against measurements give mean differences, for r²SCAN+rVV10 unless another method is named. Our marks were set beforehand. A value's is in brackets, and changes between compositions or stresses have to be within 50% of their size, with 80% going the right way.", "The lattice constant a, against AlScN and GaScN films: 0.8% off on 13 values (mark 1%); the changes are 31% off; 9 of 9 go the right way. This met our marks.", "The ratio c/a, against AlScN, AlBN, GaScN and ZnMgO films: 0.9% off on 20 values (mark 1.5%); the changes are 33% off; 12 of 12 go the right way. This met our marks.", "The HSE06 gap, against AlScN, AlBN, AlYN and ZnMgO films: 12% off on 13 values (mark 10%); the changes are 39% off; 7 of 8 go the right way. This missed our marks.", "The dopant's share past which rock salt is lower than wurtzite, against where it first appears in films: 33% off on 4 values (mark 25%). This missed our marks. It's 49% against 35 to 40% in AlScN, 37% against 58% in ZnMgO, and 19% against 30% in AlCrN.", "Other dopants weren't checked, nor the effects of vacancies or strain.", "VASP's r²SCAN+rVV10 differs by 1% on 7 energies (of 339 meV per formula unit on average).", "In undoped crystals, on 33 energies (of 350 meV per formula unit on average), the differences from the RPA are 3% for r²SCAN+rVV10, 5% for r²SCAN, 9% for PBEsol, 6% for LDA and 4% for HSE06.", "A doped cell's stress-free phases are searched twice, the second time harder. So a lower form may remain.", "Another quasi-random arrangement of the dopants changed 36 energies between phases by 5% on average, and 27 meV per formula unit at most."], "energy_over_the_wurtzite_phase_meV_per_formula_unit": {"layered hexagonal (held flat)": {"r²SCAN+rVV10": 271.6, "r²SCAN": 255.1, "PBEsol": 254.1, "LDA": 276.7, "HSE06": 261.3, "methods_agree_on_the_sign": "yes"}}, "lowest_of_these": {"r²SCAN+rVV10": "wurtzite", "r²SCAN": "wurtzite", "PBEsol": "wurtzite", "LDA": "wurtzite", "HSE06": "wurtzite"}, "changes": {"from": "GaN with La on 33.3% of the cation sites, as a (0001) film at 0% biaxial strain", "the layered hexagonal (held flat) phase's energy over the wurtzite phase's, in meV per formula unit": {"r²SCAN+rVV10": -35.4, "r²SCAN": -29.5, "PBEsol": -35.3, "LDA": -34.0, "HSE06": -25.9, "methods_agree_on_the_sign": "yes"}, "the wurtzite phase's gap, in eV": {"r²SCAN+rVV10": -0.03, "r²SCAN": 0.0, "PBEsol": -0.02, "LDA": -0.02, "HSE06": -0.05, "methods_agree_on_the_sign": "too close to tell"}, "the wurtzite phase's last filled and first empty levels, in eV": {"HSE06": [-0.04, -0.09]}}, "phases": {"wurtzite": {"search": "PET-MAD relaxed 17 starts, of which 16 kept this phase, and r²SCAN+rVV10 refined 1.", "r²SCAN+rVV10": {"a_A": 3.534, "c_A": 5.36, "c_over_a": 1.517, "mean_u": 0.3939, "least_and_most_buckling_of_a_column_A": [0.16, 0.78], "volume_per_cation_site_A3": 28.99, "by_element": {"Ga": {"coordination": 3.9, "bond_A": 1.997, "bader_charge_e": 1.57}, "La": {"coordination": 4.1, "bond_A": 2.402, "bader_charge_e": 1.84}, "N": {"coordination": 3.2, "bond_A": 2.038, "bader_charge_e": -1.66}}, "mean_stress_in_the_plane_GPa": 5.0}, "r²SCAN": {"a_A": 3.548, "c_A": 5.368}, "PBEsol": {"a_A": 3.534, "c_A": 5.343}, "LDA": {"a_A": 3.496, "c_A": 5.302}, "gap_eV": {"r²SCAN+rVV10": 1.47, "r²SCAN": 1.52, "PBEsol": 1.1, "LDA": 1.18, "HSE06": 2.24}}, "layered hexagonal (held flat)": {"r²SCAN+rVV10": {"a_A": 3.534, "c_A": 5.483, "c_over_a": 1.551, "mean_u": 0.5, "least_and_most_buckling_of_a_column_A": [0.0, 0.0], "volume_per_cation_site_A3": 29.66, "by_element": {"Ga": {"coordination": 3.4, "bond_A": 1.937, "bader_charge_e": 1.57}, "La": {"coordination": 4.1, "bond_A": 2.382, "bader_charge_e": 1.85}, "N": {"coordination": 2.6, "bond_A": 1.957, "bader_charge_e": -1.67}}, "mean_stress_in_the_plane_GPa": -1.7}, "r²SCAN": {"a_A": 3.548, "c_A": 5.54}, "PBEsol": {"a_A": 3.534, "c_A": 5.442}, "LDA": {"a_A": 3.496, "c_A": 5.398}, "gap_eV": {"r²SCAN+rVV10": 1.33, "r²SCAN": 1.34, "PBEsol": 0.98, "LDA": 1.07, "HSE06": 2.1}, "last_filled_and_first_empty_levels'_shifts_from_the_wurtzite_phase_eV": {"HSE06": [0.2, 0.06]}}}, "r²SCAN+rVV10_structure_of_the_wurtzite_phase": {"cell_A": [[10.603, 0.0, 0.0], [0.0, 12.243, 0.0], [0.0, 0.0, 10.72]], "fractional_positions": {"Ga": "0.9975 0.0238 0.9955; 0.1658 0.2404 0.9954; 0.9947 0.1531 0.2438; 0.9926 0.0175 0.5024; 0.1311 0.2605 0.4984; 0.9867 0.1748 0.7496; 0.1576 0.4107 0.7533; 0.9927 0.6780 0.2709; 0.1519 0.9322 0.2664; 0.9811 0.4968 0.5195; 0.9850 0.6775 0.7489; 0.1535 0.9230 0.7569; 0.3173 0.1670 0.2732; 0.5152 0.4067 0.2702; 0.5338 0.2467 0.4708; 0.3397 0.4941 0.0113; 0.5013 0.7378 0.9962; 0.5329 0.9164 0.2621; 0.5236 0.7484 0.5084; 0.5147 0.9012 0.7449; 0.8236 0.2461 0.9830; 0.6863 0.1483 0.2664; 0.6884 0.9914 0.5041; 0.8346 0.2468 0.5085; 0.6734 0.1598 0.7297; 0.8288 0.4119 0.7424; 0.6474 0.4934 0.9931; 0.8489 0.9217 0.2658; 0.6852 0.5034 0.5117; 0.8278 0.7501 0.5147; 0.6765 0.6663 0.7458; 0.8462 0.9300 0.7405", "La": "0.1547 0.4050 0.2260; 0.9826 0.4949 0.9676; 0.1316 0.7644 0.0114; 0.1469 0.7657 0.4991; 0.3381 0.9935 0.0063; 0.5020 0.2620 0.0355; 0.3545 0.0052 0.4826; 0.3174 0.1642 0.7237; 0.5209 0.3993 0.7360; 0.3505 0.6770 0.2415; 0.3255 0.4805 0.4858; 0.3413 0.6699 0.7545; 0.6712 0.0107 0.9896; 0.8361 0.4002 0.2557; 0.8015 0.7709 0.9894; 0.6894 0.6610 0.2518", "N": "0.9986 0.0018 0.1876; 0.1602 0.2127 0.1790; 0.9842 0.1722 0.4326; 0.1153 0.4136 0.4430; 0.0006 0.0154 0.6861; 0.1239 0.2644 0.6840; 0.9950 0.1809 0.9351; 0.1857 0.4026 0.9567; 0.9847 0.5392 0.1861; 0.1526 0.7689 0.2467; 0.9648 0.6520 0.4549; 0.1434 0.9520 0.4424; 0.9939 0.5014 0.7117; 0.1413 0.7625 0.7290; 0.9689 0.6748 0.9246; 0.1429 0.9467 0.9355; 0.3424 0.0020 0.2397; 0.5080 0.2347 0.2671; 0.3012 0.2053 0.4492; 0.5414 0.4110 0.4527; 0.3347 0.9634 0.7099; 0.5214 0.2167 0.6509; 0.3251 0.1760 0.9424; 0.4876 0.4304 0.9464; 0.3586 0.4729 0.2102; 0.5280 0.7782 0.1730; 0.3569 0.6812 0.4734; 0.5469 0.8996 0.4413; 0.3116 0.4790 0.7003; 0.5357 0.7528 0.6862; 0.3332 0.6568 0.9923; 0.5148 0.8814 0.9227; 0.6840 0.9970 0.2147; 0.8301 0.2157 0.1695; 0.6924 0.1544 0.4461; 0.8305 0.4106 0.4746; 0.6774 0.9967 0.6914; 0.8294 0.2486 0.6896; 0.6671 0.1856 0.9102; 0.7913 0.4002 0.9285; 0.6500 0.4736 0.1757; 0.8632 0.7743 0.2045; 0.6766 0.6626 0.4651; 0.8468 0.9163 0.4529; 0.6959 0.5149 0.6899; 0.8324 0.7613 0.6994; 0.6382 0.6439 0.9297; 0.8597 0.9463 0.9192"}}, "run_times": ["one phase's search with PET-MAD, and its r²SCAN+rVV10 relaxations in our DFT code (96 atoms): 248 s on 4 vCPUs (AMD EPYC).", "one phase's search with PET-MAD, and its r²SCAN+rVV10 relaxations in our DFT code (96 atoms): 198 s on 8 vCPUs (AMD EPYC).", "one phase's r²SCAN+rVV10 relaxations in our DFT code as a clamped film, with starts and steps from PET-MAD (96 atoms): 321 s on 8 vCPUs (AMD EPYC).", "one route's r²SCAN+rVV10 relaxations and elastic bands in our DFT code, with starts and steps from PET-MAD (96 atoms): 549 s on 8 vCPUs (AMD EPYC).", "r²SCAN+rVV10 single points in our DFT code, with a search for lower electronic states and Bader charges (96 atoms): 277 s on 8 vCPUs (AMD EPYC).", "the phases, bands and saddle relaxed again in r²SCAN, in our DFT code, with steps from PET-MAD (96 atoms): 562 s on 8 vCPUs (Intel Xeon).", "r²SCAN single points in our DFT code, with a search for lower electronic states (96 atoms): 120 s on 8 vCPUs (Intel Xeon).", "the phases, bands and saddle relaxed again in PBEsol, in our DFT code, with steps from PET-MAD (96 atoms): 505 s on 8 vCPUs (Intel Xeon).", "PBEsol single points in our DFT code, with a search for lower electronic states (96 atoms): 83 s on 8 vCPUs (Intel Xeon).", "the phases, bands and saddle relaxed again in LDA, in our DFT code, with steps from PET-MAD (96 atoms): 505 s on 8 vCPUs (Intel Xeon).", "LDA single points in our DFT code, with a search for lower electronic states (96 atoms): 49 s on 8 vCPUs (AMD EPYC).", "HSE06 single points in our DFT code, with a search for lower electronic states (96 atoms): 51 s on one H100."]}